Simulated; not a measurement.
{"title": "First ligand exchange, on amorphous Ta₂O₅ with 4.7 OH per nm²: Ta(NtBu)(NEt₂)₃ binds at O–H and loses NEt₂ as HNEt₂", "sort": "first ligand exchange", "process": "Steps of this sort occur in a precursor's half-cycle of atomic layer deposition. These molecules and this surface are one of many combinations that were calculated for comparison, and need not be a working process.", "equation": "O–H* + Ta(NtBu)(NEt₂)₃ → O–Ta(NtBu)(NEt₂)₂* + HNEt₂", "notation": "A star marks what is bound to the surface. NtBu is tert-butylimido and NEt₂ is diethylamido.", "surface": "amorphous Ta₂O₅ with 4.7 OH per nm²", "molecules": ["Ta(NtBu)(NEt₂)₃, (tert-butylimido)tris(diethylamido)tantalum (TBTDET)", "HNEt₂, diethylamine"], "series": [{"series": "on several surfaces: Ta(NtBu)(NEt₂)₃ binds at X–H and loses NEt₂ as HNEt₂", "what_changes": "the surface", "here": "amorphous Ta₂O₅ with 4.7 OH per nm²"}, {"series": "on amorphous Ta₂O₅ with 4.7 OH per nm²: Ta(NtBu)(NEt₂)₃ loses one NEt₂ after another, the first as it arrives from the gas", "what_changes": "the number of ligands already lost", "here": 0}], "method": {"slab": "The slab was cut from a glass that the learned potential PET-MAD-S 1.6 quenched from the melt, and that r²SCAN+rVV10 relaxed to zero stress. Its lower part is held, and carries three split water molecules. That potential placed the water, and annealed the slab, and r²SCAN+rVV10 then chose among several forms. This is one patch of 1.3 nm² of one glass, whose sites differ from each other and from other patches'. For this record DFT relaxed all but the 49 held atoms of the slab's 102 (Ta₂₄H₁₂O₆₆), in a periodic cell of 11.13 by 11.42 Å at 92° (1.27 nm²) that is 32.5 Å high.", "dft": "Plane-wave PAW DFT in our DFT code, with a cutoff of 540 eV (around which the plane waves fade out), the Γ point alone, Gaussian smearing of 0.01 eV and a dipole correction. Each gas is one molecule in a box, at the same cutoff. Structures were converged on r²SCAN+rVV10's own forces, to 0.03 eV/Å unless a doubt says otherwise, by our optimiser, in which a learned potential only chooses the next point. Each energy is then a single point with a search for lower electronic states, magnetic ones included. The values in HSE06-D3(BJ), rev-vdW-DF2, RPBE and ωB97M-V are such single points on r²SCAN+rVV10's structures, and not those methods' own minima or saddles. RPBE has no dispersion term, so can put a state that dispersion binds, as it does a large adsorbed molecule, far too high.", "search": "Paths were searched with the potential PET-MAD (PET-MAD-S 1.6, learned from r²SCAN without spin), with D3(BJ) added. From 32 choices of reacting atoms it relaxed 224 poses with the bonds half made, tried to climb from 32 of them to saddles, and drove the bonds from 20 other starts, and found 24 paths, repeats included. The choices were of these sorts: at an OH bonded to one Ta, with that group's own hydrogen; at an OH bonded to two Ta, with that group's own hydrogen; at an OH bonded to one Ta, with the proton of a neighbour, an OH bonded to one Ta; at an OH bonded to one Ta, with the proton of a neighbour, an OH bonded to two Ta; at an OH bonded to two Ta, with the proton of a neighbour, an OH bonded to one Ta; at an OH bonded to two Ta, with that group's own hydrogen, from a start that also touches an O atom bonded to two Ta; at an OH bonded to two Ta, with that group's own hydrogen, from a start that also touches an OH bonded to one Ta; at an OH bonded to one Ta, with that group's own hydrogen, from a start that also touches an OH bonded to two Ta; and 1 more. A second learned potential made 190 further searches for saddles and relaxed 200 poses of the adsorbed gas. 7 of the lowest paths were then tried in DFT. The record gives one that runs downhill from the gas if there is one, and otherwise the lowest, preferring those without side reactions. A lower path, or another reaction altogether, may exist. Any barrier between the gas and the path's start wasn't searched for in DFT.", "warnings": "The optimiser's points go through the program's interface for dynamics, which can warn of a trajectory's energy whenever the search jumps to an unrelated structure. A real change of electronic state at a given structure shows against its single point, and is then listed as a doubt."}, "known_errors": ["This sort of step missed our check against measurements. Against 4 measured apparent activation energies, of silanes with silica's OH and of water with Al–CH₃, with zero-point terms added, r²SCAN+rVV10 was off by 0.27 eV on average (31% of their mean size), and too low in 2. On the same structures the error was 0.26 eV (30%) in HSE06-D3(BJ), 0.28 eV (33%) in rev-vdW-DF2, 0.48 eV (56%) in RPBE. Of 5 differences over 0.3 eV between those cases, r²SCAN+rVV10 had the right sign in 3, and was off by 0.45 eV (55%) on average. One reference was measured in supercritical CO₂, and one is our slope through two measured rates. No barrier of a metal precursor, or on a nitride, was checked. As a rough test of energies, one molecule's ligand exchanges in r²SCAN+rVV10 released this share of a whole cycle's measured heat, which includes the film's condensation: 72% for Al₂O₃.", "In 97 random steps of this kind, searched with one potential, a second search with twice the tries found a path more than 0.1 eV lower, or one with no barrier, in 16, where barriers averaged 0.9 eV. Three slower ones hadn't ended, and neither search can find a mechanism that wasn't among its routes.", "On our structures, mostly of non-metals, VASP's single points repeated 133 of r²SCAN+rVV10's barriers to 0.008 eV on average (1% of their mean size), and 159 reaction energies to 0.012 eV (1%). A finer k-mesh moved such values by under 0.01 eV on average (under 1%), and by 0.17 eV at most.", "Energies are electronic ones, extrapolated to no smearing, with no zero-point, thermal or entropy terms and no spin–orbit coupling. They hold for this slab and coverage, and the slab's size wasn't varied for this case."], "reacting_bonds": {"site_and_mechanism": "at an OH bonded to one Ta, with that group's own hydrogen", "bonds_to_form": ["H99–N135", "Ta103–O82"], "bonds_to_break": ["O82–H99"], "bonds_free_to_break_or_stay": ["Ta103–N135"]}, "outcome": "No barrier was found along this path. DFT followed it downhill to the reacted state. It starts 0.79 eV below the reactants apart, with the gas's nearest atom 2.4 Å from one of the surface's. The gas can also stay whole, as the adsorbed complex, and the barrier from that is unknown. The path's largest rise is from the path's end to the products apart.", "values": [{"quantity": "barrier from the path's start to its end", "definition": "No saddle was found, in r²SCAN+rVV10. The other methods didn't test that.", "eV": {"r²SCAN+rVV10": 0.0}}, {"quantity": "largest rise", "definition": "Each method's own largest rise from one state to a later one, between the reactants and the products, among the states that it calculated, but for the adsorbed complex. In r²SCAN+rVV10 it's from the path's end to the products apart.", "eV": {"r²SCAN+rVV10": 0.82, "HSE06-D3(BJ)": 0.69, "rev-vdW-DF2": 0.64, "RPBE": 0.0, "ωB97M-V": 0.89}, "agreement": "The slab's 4 methods with dispersion span 0.25 eV, or 30% of r²SCAN+rVV10's value."}, {"quantity": "adsorption energy", "definition": "The energy of the adsorbed complex less that of the reactants apart. It's negative where the gas binds, before it reacts. Only places near the reacting sites were searched.", "eV": {"r²SCAN+rVV10": -1.67, "HSE06-D3(BJ)": -1.88, "rev-vdW-DF2": -1.43, "RPBE": 0.53, "ωB97M-V": -1.7}, "agreement": "The slab's 4 methods with dispersion agree on the sign, and span 0.45 eV, or 27% of r²SCAN+rVV10's value. RPBE, without dispersion, has the opposite sign to r²SCAN+rVV10."}, {"quantity": "reaction energy", "definition": "The energy of the products apart less that of the reactants apart. It's negative where the step releases energy. The surface after was relaxed from this path's end, and may not be in its lowest form.", "eV": {"r²SCAN+rVV10": -1.87, "HSE06-D3(BJ)": -2.16, "rev-vdW-DF2": -1.71, "RPBE": -1.04, "ωB97M-V": -1.91}, "agreement": "The slab's 4 methods with dispersion agree on the sign, and span 0.45 eV, or 24% of r²SCAN+rVV10's value. RPBE, without dispersion, has the same sign as r²SCAN+rVV10."}, {"quantity": "reaction energy to the lowest product found", "definition": "The same equation's energy, to the lowest product of a separate search over sites and conformers, which a learned potential proposed and DFT relaxed. No path to that product was calculated. This case's series take this value. Its route or site, before it relaxed: with the Ta set on two O of the face's, in a search over the places beside its anchor. In it O100 is bonded to Ta83 and Ta103; Ta103 is bonded to N108, N135, N150, O100 and O97. It's the lower of the two in r²SCAN+rVV10, but in RPBE the product of the plain reaction energy lies lower.", "eV": {"r²SCAN+rVV10": -2.1, "HSE06-D3(BJ)": -2.39, "rev-vdW-DF2": -1.83, "RPBE": -0.42, "ωB97M-V": -2.24}, "agreement": "The slab's 4 methods with dispersion agree on the sign, and span 0.56 eV, or 27% of r²SCAN+rVV10's value. RPBE, without dispersion, has the same sign as r²SCAN+rVV10."}, {"quantity": "reaction energy before anything leaves", "definition": "The energy of the path's end less that of the reactants apart.", "eV": {"r²SCAN+rVV10": -2.69, "HSE06-D3(BJ)": -2.86, "rev-vdW-DF2": -2.35, "RPBE": -0.22, "ωB97M-V": -2.8}, "agreement": "The slab's 4 methods with dispersion agree on the sign, and span 0.51 eV, or 19% of r²SCAN+rVV10's value. RPBE, without dispersion, has the same sign as r²SCAN+rVV10."}, {"quantity": "desorption energy of what leaves", "definition": "The energy of the products apart less that of the path's end. It includes the surface's relaxation afterwards, and no barrier to it was searched for.", "eV": {"r²SCAN+rVV10": 0.82, "HSE06-D3(BJ)": 0.69, "rev-vdW-DF2": 0.64, "RPBE": -0.82, "ωB97M-V": 0.89}, "agreement": "The slab's 4 methods with dispersion agree on the sign, and span 0.25 eV, or 30% of r²SCAN+rVV10's value. RPBE, without dispersion, has the opposite sign to r²SCAN+rVV10."}], "states": {"about": "All of these are r²SCAN+rVV10's, unless a key names another method. An atom's number is its place in the cell, and a bonded neighbour is any atom within about 1.3 times the sum of the covalent radii, which at a saddle can be a mere contact. Energies count from the surface before the step, with any arriving gas far away. Stiff vibrations are the harmonic ones above 1300 cm⁻¹, of the atoms around the reacting bonds alone. A slab's gap and edges are those of the whole thin slab at its k-points, surface states and underside included, so they aren't the material's own. Where a molecule has no bound empty level, its LUMO is a state of its box. The dipole is the whole cell's, and is positive where its positive end is on top.", "in_order": [{"state": "the surface before the step", "is": "a minimum", "lengths_Å": {"O82–H99": 0.96}, "stiff_vibrations_per_cm": [3861], "bonded_neighbours_Å": {"O82": "H99 0.96, Ta72 1.89", "H99": "O82 0.96"}, "bader_charges_e": {"O82": -1.19, "H99": 0.62}, "gap_eV": {"r²SCAN+rVV10": 3.77, "HSE06-D3(BJ)": 4.87}, "band_edges_from_the_vacuum_eV": {"r²SCAN+rVV10": {"highest_filled": -6.63, "lowest_empty": -2.87}, "HSE06-D3(BJ)": {"highest_filled": -7.41, "lowest_empty": -2.54}}, "dipole_e_Å": 0.37}, {"state": "the arriving gas", "is": "a molecule of TaC₁₆H₃₉N₄", "lengths_Å": {"Ta103–N135": 2.0}, "bonded_neighbours_Å": {"Ta103": "N108 1.78, N120 1.98, N135 2.00, N150 2.02", "N135": "C136 1.46, C134 1.46, Ta103 2.00"}, "bader_charges_e": {"Ta103": 2.5, "N135": -1.25}, "homo_lumo_gap_eV": {"r²SCAN+rVV10": 4.31, "HSE06-D3(BJ)": 4.84}}, {"state": "the adsorbed complex", "is": "a minimum off the path, the lowest that was found with the gas whole, which may lie at another site", "energy_eV": -1.67, "lengths_Å": {"Ta103–N135": 2.01, "N108–H95": 1.83, "Ta103–H95": 2.74}, "bonded_neighbours_Å": {"H95": "O94 0.99", "Ta103": "N108 1.81, N120 1.96, N150 1.99, N135 2.01", "N108": "C105 1.45, Ta103 1.81", "N135": "C136 1.47, C134 1.48, Ta103 2.01"}, "bader_charges_e": {"H95": 0.62, "Ta103": 2.5, "N108": -1.33, "N135": -1.26, "sum over the atoms from the gas": 0.13}, "gap_eV": {"r²SCAN+rVV10": 2.78, "HSE06-D3(BJ)": 3.7}, "dipole_e_Å": 0.86}, {"state": "the path's start", "is": "no minimum, but the point from which DFT's free relaxation began, as the potential's search placed it", "energy_eV": -0.79, "lengths_Å": {"H99–N135": 2.41, "Ta103–O82": 4.31, "O82–H99": 0.97, "Ta103–N135": 2.02}}, {"state": "the path's end", "is": "a minimum", "energy_eV": -2.69, "lengths_Å": {"H99–N135": 1.02, "Ta103–O82": 2.11, "O82–H99": 2.26, "Ta103–N135": 2.41}, "bonded_neighbours_Å": {"O82": "Ta72 1.82, Ta103 2.11", "H99": "N135 1.02", "Ta103": "N108 1.76, N120 2.00, N150 2.02, N135 2.41, O82 2.11", "N135": "H99 1.02, C134 1.48, C136 1.49, Ta103 2.41"}, "bader_charges_e": {"O82": -1.21, "H99": 0.4, "Ta103": 2.56, "N135": -1.09}, "gap_eV": {"r²SCAN+rVV10": 1.84, "HSE06-D3(BJ)": 2.72}, "dipole_e_Å": 0.68}, {"state": "the surface after the step", "is": "a minimum", "lengths_Å": {"Ta103–O82": 1.98}, "bonded_neighbours_Å": {"O82": "Ta72 1.84, Ta103 1.98", "Ta103": "N108 1.77, N150 1.97, N120 1.98, O82 1.98"}, "bader_charges_e": {"O82": -1.22, "Ta103": 2.54}, "gap_eV": {"r²SCAN+rVV10": 2.46, "HSE06-D3(BJ)": 3.36}, "band_edges_from_the_vacuum_eV": {"r²SCAN+rVV10": {"highest_filled": -5.02, "lowest_empty": -2.57}, "HSE06-D3(BJ)": {"highest_filled": -5.62, "lowest_empty": -2.26}}, "dipole_e_Å": 0.59}, {"state": "the leaving gas", "is": "a molecule of C₄H₁₁N", "lengths_Å": {"H99–N135": 1.02}, "bonded_neighbours_Å": {"H99": "N135 1.02", "N135": "H99 1.02, C136 1.45, C134 1.46"}, "bader_charges_e": {"H99": 0.33, "N135": -1.04}, "homo_lumo_gap_eV": {"r²SCAN+rVV10": 5.15, "HSE06-D3(BJ)": 5.58}}]}, "structures": {"about": "Positions in Å of the reacting groups and the atoms that hold them, with the vacuum along +z. The slab is periodic in its plane, so two bonded atoms may be printed a cell apart. The minima and saddles are r²SCAN+rVV10's.", "the path's start": "Ta72 8.06 3.82 15.97; O82 8.60 4.22 17.71; H99 8.87 3.86 18.57; Ta103 11.12 3.90 21.19; C104 14.75 3.59 19.63; C105 13.61 2.57 19.65; C106 13.21 2.21 18.21; C107 14.08 1.30 20.38; N108 12.47 3.13 20.33; H109 14.44 4.49 19.09; H110 15.63 3.18 19.14; H111 15.01 3.88 20.65; H112 14.07 1.82 17.66; H113 12.83 3.10 17.70; H114 12.43 1.45 18.21; H115 13.27 0.57 20.43; H116 14.39 1.55 21.40; H117 14.93 0.85 19.85; C118 12.53 7.81 21.03; C119 12.09 6.65 20.13; N120 11.03 5.83 20.71; C121 9.78 6.54 20.99; C122 9.17 7.24 19.78; H123 12.86 7.44 22.00; H124 11.72 8.53 21.19; H125 13.35 8.35 20.56; H126 12.94 6.00 19.94; H127 11.78 7.04 19.15; H128 9.93 7.28 21.80; H129 9.05 5.82 21.37; H130 9.80 8.06 19.44; H131 8.19 7.66 20.06; H132 9.03 6.54 18.96; C133 6.98 3.26 21.19; C134 8.39 3.07 21.73; N135 9.43 2.90 20.70; C136 9.36 1.62 19.99; C137 9.69 0.41 20.87; H138 6.29 3.44 22.01; H139 6.64 2.37 20.66; H140 6.93 4.10 20.50; H141 8.41 2.24 22.45; H142 8.65 3.96 22.33; H143 8.37 1.48 19.54; H144 10.09 1.67 19.17; H145 8.94 0.26 21.66; H146 9.71 -0.50 20.27; H147 10.66 0.54 21.34; C148 11.58 1.79 24.79; C149 12.32 2.67 23.79; N150 11.46 3.66 23.15; C151 10.82 4.61 24.07; C152 11.80 5.42 24.91; H153 12.25 1.00 25.16; H154 10.72 1.31 24.33; H155 11.23 2.35 25.66; H156 12.74 2.05 23.00; H157 13.17 3.15 24.29; H158 10.22 5.31 23.48; H159 10.11 4.09 24.73; H160 11.27 6.17 25.49; H161 12.35 4.79 25.61; H162 12.53 5.92 24.27", "the path's end": "Ta72 8.05 3.82 15.96; O82 8.56 4.19 17.67; H99 7.88 2.26 18.63; Ta103 10.02 4.00 19.19; C104 13.85 3.20 18.52; C105 12.60 2.36 18.22; C106 12.48 2.12 16.72; C107 12.73 1.01 18.93; N108 11.43 3.06 18.70; H109 13.79 4.16 18.02; H110 14.74 2.67 18.16; H111 13.95 3.36 19.60; H112 13.39 1.63 16.36; H113 12.36 3.06 16.18; H114 11.63 1.48 16.48; H115 11.86 0.38 18.74; H116 12.83 1.14 20.01; H117 13.61 0.48 18.56; C118 12.74 6.72 19.57; C119 11.83 6.42 18.38; N120 10.53 5.88 18.77; C121 9.56 6.90 19.12; C122 9.02 7.71 17.95; H123 12.91 5.82 20.15; H124 12.29 7.47 20.23; H125 13.70 7.12 19.23; H126 12.31 5.69 17.72; H127 11.71 7.32 17.77; H128 9.97 7.59 19.88; H129 8.69 6.42 19.61; H130 9.82 8.23 17.42; H131 8.30 8.45 18.31; H132 8.51 7.06 17.23; C133 6.33 1.55 20.77; C134 7.52 2.49 20.62; N135 8.43 2.20 19.49; C136 8.99 0.82 19.49; C137 9.77 0.49 20.74; H138 5.72 1.89 21.61; H139 6.65 0.53 20.99; H140 5.72 1.53 19.87; H141 8.12 2.51 21.52; H142 7.15 3.51 20.46; H143 8.17 0.11 19.35; H144 9.63 0.76 18.61; H145 9.13 0.45 21.63; H146 10.24 -0.49 20.63; H147 10.56 1.22 20.92; C148 11.02 2.88 23.28; C149 11.37 3.56 21.96; N150 10.22 4.03 21.19; C151 9.34 4.90 21.95; C152 10.01 6.14 22.54; H153 11.92 2.47 23.74; H154 10.32 2.06 23.13; H155 10.58 3.58 24.00; H156 11.93 2.87 21.33; H157 12.06 4.40 22.17; H158 8.52 5.23 21.28; H159 8.83 4.35 22.75; H160 9.26 6.82 22.93; H161 10.68 5.88 23.35; H162 10.59 6.66 21.77"}, "run_times": ["search for the step's paths with the learned potential PET-MAD and D3(BJ) (162 atoms): 11,785 s on 16 vCPUs (AMD EPYC).", "first guesses at the step's saddles with the learned potential PET-MAD and D3(BJ) (162 atoms): 965 s on 16 vCPUs (AMD EPYC).", "searches for saddles and their ends with a learned potential, and not DFT, 3 runs (162 atoms): 29 to 367 s each on one shared H100.", "turning groups about their bonds, with no energies: 5 s on 4 vCPUs (AMD EPYC).", "relaxations with a learned potential, and not DFT, 2 runs (146 to 162 atoms): 68 to 91 s each on one shared H100.", "checks of the proposed structures with the learned potential PET-MAD and D3(BJ), 2 runs (162 atoms): 111 to 570 s each on 8 vCPUs (AMD EPYC, Intel Xeon).", "r²SCAN+rVV10 relaxation in our DFT code, with the learned potential PET-MAD choosing the steps, 9 runs (102 to 162 atoms): 83 to 570 s each on 16 vCPUs (AMD EPYC, Intel Xeon).", "r²SCAN+rVV10 single point in our DFT code, with a search for lower electronic states, 11 runs (102 to 162 atoms): 121 to 416 s each on 16 vCPUs (AMD EPYC, AMD EPYC 9755, Intel Xeon, Intel Xeon 6975P-C).", "r²SCAN+rVV10 relaxation of a molecule in our DFT code, with the learned potential PET-MAD choosing the steps (60 atoms): 102 s on 16 vCPUs (AMD EPYC).", "r²SCAN+rVV10 single point of a molecule in our DFT code, with a search for lower electronic states (60 atoms): 69 s on 16 vCPUs (AMD EPYC).", "r²SCAN+rVV10 search for saddles and their ends in our DFT code, with the learned potential PET-MAD choosing the steps (162 atoms): 18,838 s on 16 vCPUs (Intel Xeon).", "search for the lowest product with the learned potential PET-MAD and D3(BJ) (162 atoms): 1,137 s on 16 vCPUs (AMD EPYC).", "relaxations with the learned potential PET-MAD and D3(BJ) (146 atoms): 498 s on 16 vCPUs (AMD EPYC).", "r²SCAN+rVV10 relaxation of a molecule in our DFT code, with the learned potential PET-MAD choosing the steps, 2 runs (16 atoms): 29 to 37 s each on 8 vCPUs (AMD EPYC).", "r²SCAN+rVV10 single point of a molecule in our DFT code, with a search for lower electronic states, 2 runs (16 atoms): 42 to 43 s each on 8 vCPUs (AMD EPYC, AMD EPYC 9755).", "rev-vdW-DF2 single point in our DFT code, with a search for lower electronic states, 2 runs (102 to 146 atoms): 103 to 154 s each on 16 vCPUs (Intel Xeon).", "RPBE single point in our DFT code, with a search for lower electronic states, 2 runs (102 to 146 atoms): 87 to 99 s each on 16 vCPUs (Intel Xeon).", "HSE06-D3(BJ) single point in our DFT code, with a search for lower electronic states (146 atoms): 24 s on one H100.", "ωB97M-V single point in our DFT code, with a search for lower electronic states (146 atoms): 56 s on one H100.", "rev-vdW-DF2 single point of a molecule in our DFT code, with a search for lower electronic states (60 atoms): 58 s on 16 vCPUs (AMD EPYC).", "RPBE single point of a molecule in our DFT code, with a search for lower electronic states (60 atoms): 29 s on 16 vCPUs (AMD EPYC).", "HSE06-D3(BJ) single point of a molecule in our DFT code, with a search for lower electronic states (60 atoms): 14 s on one H200.", "ωB97M-V single point of a molecule in our DFT code, with a search for lower electronic states (60 atoms): 56 s on one H200.", "rev-vdW-DF2 single point of a molecule in our DFT code, with a search for lower electronic states (16 atoms): 25 s on 8 vCPUs (AMD EPYC).", "RPBE single point of a molecule in our DFT code, with a search for lower electronic states (16 atoms): 19 s on 8 vCPUs (AMD EPYC).", "HSE06-D3(BJ) single point of a molecule in our DFT code, with a search for lower electronic states (16 atoms): 35 s on 8 vCPUs (AMD EPYC).", "ωB97M-V single point of a molecule in our DFT code, with a search for lower electronic states (16 atoms): 86 s on 8 vCPUs (AMD EPYC).", "HSE06-D3(BJ) single point in our DFT code, with a search for lower electronic states (102 atoms): 922 s on 16 vCPUs (Intel Xeon).", "ωB97M-V single point in our DFT code, with a search for lower electronic states (102 atoms): 2,367 s on 16 vCPUs (Intel Xeon).", "rev-vdW-DF2 single points on 3 structures in our DFT code, with a search for lower electronic states (162 atoms): 491 s on 16 vCPUs (AMD EPYC 9755).", "RPBE single points on 3 structures in our DFT code, with a search for lower electronic states (162 atoms): 334 s on 16 vCPUs (Intel Xeon).", "HSE06-D3(BJ) single points on 3 structures in our DFT code, with a search for lower electronic states (162 atoms): 73 s on one H100.", "ωB97M-V single points on 3 structures in our DFT code, with a search for lower electronic states (162 atoms): 162 s on one H100.", "r²SCAN+rVV10 force constants by finite differences in our DFT code, 5 runs (60 to 162 atoms): 281 to 2,088 s each on 16 vCPUs (AMD EPYC, Intel Xeon).", "r²SCAN+rVV10 force constants by finite differences in our DFT code (16 atoms): 297 s on 8 vCPUs (AMD EPYC)."]}